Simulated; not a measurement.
{"formula": "Ti8IrSi2", "space_group": "C2/m", "property": "Bader charges", "method": {"name": "r²SCAN, with Bader's analysis of the density", "program": "our DFT code", "known_error": "In our tests on over 100 crystals, our DFT code's and VASP's mean charges of an element differed by 0.01 e in the median, and by about 0.3 e at most, in perchlorates, where our DFT code's match a calculation with all the electrons."}, "notes": ["Sites are numbered by element in the order of the structure's list, and are given only where an element's atoms differ by 0.05 e or more.", "A Bader charge is not an oxidation state: in a salt it's usually smaller, and in an alloy it also counts how the atoms share the space.", "Our own script averages the atoms' charges, and gives any maximum of the density on a bond between two like atoms of a non-metal or metalloid to those atoms.", "Electrons between the atoms, as in an electride, count as an atom's unless the density has a maximum there.", "The values leave out spin–orbit coupling."], "values": {"mean_charges_e": {"Ti": 0.92, "Ir": -2.9, "Si": -2.24}, "charges_of_unlike_sites_e": {"Ti1": 0.78, "Ti2": 0.94, "Ti3": 1.08, "Ti4": 0.88}, "mean_basin_volumes_Å3": {"Ti": 12.4, "Ir": 28.7, "Si": 23.7}}, "structure": {"cell": {"a": 14.57, "b": 3.968, "c": 6.664, "beta": 114.3}, "sites": [["Ti", "4i", 0.0865, 0, 0.4529], ["Ti", "4i", 0.1734, 0, 0.9198], ["Ti", "4i", 0.318, 0, 0.7271], ["Ti", "4i", 0.4658, 0, 0.2067], ["Ir", "2a", 0, 0, 0], ["Si", "4i", 0.3094, 0, 0.3281]], "relaxed_in": "r²SCAN", "starting_structure": "a calculated one from the Alexandria database"}, "ground_state": {"method": "r²SCAN", "program": "our DFT code", "energy_above_hull_meV_per_atom": 102, "magnetic_order": "none"}, "run_times": {"this_property": ["Our DFT code, r²SCAN single point with Bader charges (11 atoms, 512 k-points): 13 s on 16 vCPUs (AMD EPYC)."]}}